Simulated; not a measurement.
{"formula": "ZnSiTeO6", "space_group": "P-31c", "property": "band gap under pressure", "method": {"name": "r²SCAN, from cells of slightly less and more volume with the shape and atoms relaxed, at 0 K", "program": "dft", "known_error": "In our tests of r²SCAN on nine mostly stiff crystals without moments, the gap's dE/d ln V was on average 1.0 eV from the measured one and its dE/dP 7 meV per GPa, though a soft crystal's error per GPa can be many times that."}, "notes": ["The slopes leave out spin–orbit coupling, which can change them.", "The remaining notes are on the crystal's structure and ground state.", "The gap in r²SCAN is typically 20 to 30% too narrow, by our tests."], "structure": {"cell": {"a": 4.864, "c": 8.991}, "sites": [["Zn", "2b", 0, 0, 0], ["Si", "2c", "1/3", "2/3", 0.25], ["Te", "2d", "2/3", "1/3", 0.25], ["O", "12i", 0.0201, 0.3719, 0.1376]], "relaxed_in": "r²SCAN", "starting_structure": "a calculated one from the Alexandria database"}, "values": {"gap_slope_with_pressure_meV_per_GPa": 39.0, "gap_slope_with_log_volume_eV": -5.97, "least_direct_gap_slope_with_log_volume_eV": -6.55, "hydrostatic_bulk_modulus_GPa": 153}, "ground_state": {"method": "r²SCAN", "program": "dft", "energy_above_hull_meV_per_atom": 62, "band_gap_eV": 3.33, "band_gap_with_spin_orbit_eV": 3.33, "magnetic_order": "none"}, "notes_on_the_results": {"notes": ["With 2% less and more volume (steps of 0.02 in ln V), and the shape and atoms relaxed, the pressure changes by +3.22 and −2.91 GPa, which is a bulk modulus of 153 GPa. Each 1% of volume changes a by 0.20% and c by 0.60%.", "The r²SCAN gap changes by +119 meV when squeezed and by −120 meV when stretched, so dE/d ln V is −5.97 eV and dE/dP is 39.0 meV per GPa.", "The least direct gap changes by +131 meV when squeezed and by −131 meV when stretched, so its dE/d ln V is −6.55 eV and its dE/dP is 42.8 meV per GPa."]}, "run_times": {"this_property": ["r²SCAN relaxation in a fixed cell, 5 runs (18 atoms, 320 k-points): from 8 s (3 steps) to 12 s (4 steps) on 16 vCPUs (AMD EPYC), summing to 48 s.", "r²SCAN single point with band energies, 3 runs (18 atoms, 75 k-points, bands at 26 k-points): 9 to 10 s each on 4 vCPUs (AMD EPYC), summing to 28 s.", "Together these used 15 vCPU-minutes."]}}